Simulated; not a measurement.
{"formula": "BiSb", "space_group": "Imm2", "property": "orbital make-up of the electronic states", "method": {"name": "r²SCAN+rVV10, with Löwdin's projections of the states", "program": "our DFT code", "known_error": "In our tests on 61 crystals, our DFT code and VASP agreed within 0.05 eV on a centre and 1 point on a share nine times in ten, but another choice of orbitals often changes a share by 10 to 60% of itself, and typically moves a centre by 0.1 eV, or by 0.3 for an early metal's d and 0.7 for a metal's p."}, "notes": ["Our DFT code projects the states on free atoms' orbitals, made orthogonal by Löwdin's method, and our own script averages over energy, so counts and shares are approximate.", "A shell's centre is the mean energy of the middle 80% of its filled states, over all its element's atoms, and its marks are the means around their 10% and 90% points. Its count includes its share of the bonds, so a formally empty shell has one too.", "Energies are from the Fermi level, and states are counted down to −17 eV. A shell may have gaps between its marks, so its centre is a mean and needn't be a level. Weight in a distant band can pull a mark far out, and the centre too.", "Densities of states are of both spins, and are converged to about 5%, except beside narrow peaks and in dips. Those at the Fermi level are averaged over about 0.1 eV, so beside a steep edge they take in its tail.", "The rest of the states lies in shells that aren't named, such as most elements' outer s, or in no orbital, as between the atoms.", "These states are calculated without spin–orbit coupling, which would split Bi 6p and Sb 5p."], "caution": "The crystal's structure or ground state is in some doubt; see the notes after the results.", "values": {"filled_shells": {"Bi 6s": {"electrons_per_atom": 1.9, "centre_eV": -11.08, "lower_mark_eV": -12.6, "upper_mark_eV": -5.6}, "Bi 6p": {"electrons_per_atom": 2.9, "centre_eV": -3.22, "lower_mark_eV": -7.9, "upper_mark_eV": -1.2}, "Sb 5s": {"electrons_per_atom": 1.8, "centre_eV": -9.12, "lower_mark_eV": -12.1, "upper_mark_eV": -4.9}, "Sb 5p": {"electrons_per_atom": 3.3, "centre_eV": -2.7, "lower_mark_eV": -7.1, "upper_mark_eV": -0.9}}, "states_at_the_fermi_level_per_eV_per_atom": 0.029, "mean_states_per_eV_per_atom_in_ranges_from_the_fermi_level": {"−1.5 to 0 eV": 0.45, "−0.3 to 0 eV": 0.073, "0 to 0.3 eV": 0.03, "0 to 1.5 eV": 0.48}, "shares_at_the_fermi_level_percent": {"Sb 5p": 67, "Bi 6p": 20, "Bi 6s": 8, "Sb 5s": 3, "the rest": 2}, "states_at_the_fermi_level_per_eV_per_atom_of_its_element": {"Bi 6s": 0.005, "Bi 6p": 0.012, "Sb 5s": 0.001, "Sb 5p": 0.039}}, "structure": {"cell": {"a": 4.401, "b": 6.33, "c": 4.743}, "sites": [["Bi", "2a", 0, 0, 0], ["Sb", "2b", 0, 0.5, 0.0802]], "relaxed_in": "r²SCAN+rVV10", "starting_structure": "a calculated one from the Open Quantum Materials Database"}, "ground_state": {"method": "r²SCAN+rVV10", "program": "our DFT code", "energy_above_hull_meV_per_atom": 9, "magnetic_order": "none"}, "notes_on_the_results": {"notes": ["Within 1.5 eV of the Fermi level the density of states, per eV and atom and averaged over about 0.1 eV, is highest (0.78) at +0.95 eV. Within 1.5 eV of the Fermi level it is lowest (0.007) at +0.05 eV.", "The remaining notes are on the crystal's structure and ground state.", "The crystal lies 9 meV per atom above another structure of this formula, one from the Materials Project in space group R3m.", "The ground state's bands, in r²SCAN+rVV10, touch or overlap only slightly, and that functional can close a real gap."]}, "run_times": {"this_property": ["Our DFT code, r²SCAN+rVV10 single point with density of states (2 atoms, 10×10×10 k-mesh, 18×18×18 k-mesh for the density of states): 64 s on 4 vCPUs (Intel Xeon)."]}}